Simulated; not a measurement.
{"formula": "HfS2", "space_group": "P-3m1", "property": "point defect", "of": {"defect": "La on Hf's site"}, "method": {"name": "HSE06 supercell at one k-point, with the atoms relaxed from where r²SCAN+rVV10 left them after a search in PBEsol, and corrected for its size, with r²SCAN+rVV10's changes of energy in a larger supercell of 108 atoms", "program": "VASP 6.6.1, with our DFT code for the band gap and the permittivities, and pydefect 0.10.1 for the correction", "known_error": "Only two deep acceptors' levels were checked, which were 0.06 and 0.13 eV deeper than measured; those tests had no larger supercell and no relaxation in the hybrid. This method failed a later check on impurities of many sorts, though it would have passed without the cases in Ge. It missed 11 of 52 measured levels, and we allowed at most a fifth. With each missed one put at a band edge, it was off by 17% of the gap on average, and a guess of mid-gap by 24%. That leaves out 54 more, which it hadn't settled or hadn't been run for. Of the 33 in hosts other than Ge it missed 2, and was off by 9%, against that guess's 24%."}, "notes": ["Charges from +3 to −1 were calculated, in a supercell of 54 atoms whose images lie 10.9 Å apart. There, at one mean-value k-point, away from Γ, VASP relaxed 21 defect structures with PBEsol, and then, with r²SCAN+rVV10, the best at each charge that the defect held. A relaxation stops, often at its first step in the second functional, once it is predicted to gain under 4 meV more in the first or 8 meV in the second, and that gain is counted. One that runs out of steps may have up to 50 meV left. The size correction (after Kumagai and Oba) uses a static permittivity of 5 to 36 by axis.", "Where La has a partly filled d or f shell, its levels are less sure, since its starting structures and spins come from semilocal functionals, and a hybrid too can misplace such a shell.", "The remaining notes are on the crystal's structure and ground state.", "The gap in r²SCAN+rVV10 is typically 20 to 30% too narrow, by our tests."], "caution": "Some of these results are doubtful; see the notes after them.", "structure": {"cell": {"a": 3.63, "c": 5.88}, "sites": [["Hf", "1a", 0, 0, 0], ["S", "2d", "1/3", "2/3", 0.2445]], "relaxed_in": "r²SCAN+rVV10", "starting_structure": "a calculated one from the Materials Project"}, "values": {"host_band_gap_eV": 1.88, "stable_charges": null, "transition_levels": [{"charges": "+3/-1", "above_valence_band_eV": null, "below_conduction_band_eV": null}]}, "ground_state": {"method": "r²SCAN+rVV10", "program": "our DFT code", "energy_above_hull_meV_per_atom": 0, "magnetic_order": "none"}, "notes_on_the_results": {"notes": ["VASP then relaxed the perfect cell and five of the defect's structures in HSE06, on the same lattice but without dispersion forces. The perfect cell's atoms moved by up to 0.01 Å, which gained 0.01 eV, and the defect's structures were given the same moves beforehand. The valence-band top is the perfect cell's highest level, moved by r²SCAN's step from its k-point to the true top. The gap of 1.88 eV is HSE06's by our DFT code on r²SCAN's structure, plus the 0.02 eV by which relaxing widened it at the cell's k-point. These values leave out spin–orbit coupling, which hardly changes the ground state's gap.", "With r²SCAN+rVV10, VASP also relaxed the states that are stable or nearly so in a larger supercell, of 108 atoms whose images lie 13.9 Å apart, and corrected them likewise. That changed their energies by +0.94 eV at +3, +0.58 eV at +2, +0.28 eV at +1 and −0.32 eV at −1. HSE06 wasn't run in that cell, and its energies at those charges are given the same changes.", "As the Fermi level rises through the gap, the defect's charge seems to go from +3 to −1. (+3/−1) isn't settled: at a charge of 0, the search for a trapped hole found only one that has at most a quarter of its orbital on any one atom, and whose depth this method can't give. Such a carrier can still be a small polaron that one atom shares with its neighbours. By r²SCAN or r²SCAN+rVV10, with the self-interaction taken out, most that we examined had over two thirds of their orbital on seven atoms. Whatever that state's energy, the charges +1 and −1 cross 0.11 eV above the valence-band top and 1.77 eV below the conduction-band bottom, so the acceptor level is at least that deep. The charge of +3 may not be stable at all, since the state at a charge of 0 may lie lower.", "Counting from the valence-band top, the study from r²SCAN+rVV10's energies, in HSE06's gap of 1.86 eV on r²SCAN's structure, has (+3/−1) unsettled at 0.20 eV.", "At a charge of −1, it has 6 S at 2.69 to 2.89 Å, where Hf had 6 S at 2.54 Å, and lies 0.6 Å off the site. At a charge of +3, it has 7 S at 2.70 to 3.08 Å, where Hf had 6 S at 2.54 Å (of which 2 S are now 4.39 to 4.48 Å away), and lies 2.6 Å off the site, and one S atom has moved 2.0 Å towards the defect's site, and two S have formed a bond of 2.07 Å.", "At a charge of +1 it can rearrange, but the best such structure that was found misses being stable by 0.39 eV where it comes nearest: it has 7 S at 2.65 to 3.09 Å, where Hf had 6 S at 2.54 Å (of which 2 S are now 3.78 to 4.55 Å away), and lies 2.2 Å off the site, and one S atom has moved 1.3 Å towards the defect's site, and two S have formed a bond of 2.11 Å.", "The defect's own relaxation in HSE06 gained 0.03 eV at +3, 0.10 eV at +2, 0.02 eV at +1 and 0.01 eV at −1.", "These further numbers aren't settled. A state at a charge of 0 isn't counted, since a carrier is held only weakly or loosely, and a distortion that wasn't calculated might trap it. If it is counted, then by HSE06's own states, at +3, +2, +1, 0 and −1, (0/−1) lies 0.04 eV inside the valence band, (+3/−1) lies 0.30 eV above the valence-band top and the uncounted state at a charge of 0 misses being stable by 0.34 eV. The energy of a hole in a wide orbital depends on the cell. At its one k-point, the perfect crystal's highest filled level lies 0.20 eV below the valence-band top, and the hole gains up to 0.11 eV by exchange with itself.", "At a charge of +3 it has moved so far that it is really an interstitial beside a vacancy. This La has no valence electron left to give once the defect's charge is −1, so at +3 the further holes are on the host's atoms. At a charge of +3 the larger supercell changed the energy by far more than is usual, so the two cells may have relaxed to different structures, and the energies and levels there are less sure. Only the nearest neighbours are listed, so longer bonds may be left out.", "This defect has settled charges or levels only in r²SCAN+rVV10, so no other functional confirms them.", "The remaining notes are on the crystal's structure and ground state.", "Only estimates put some other structures of this formula higher, so one may still be lower. They rest on stored DFT results in our DFT code's r²SCAN, shifted by a fit to the scale of our DFT code's r²SCAN+rVV10. Only the shift depends on structures that a learned potential relaxed."]}, "run_times": {"this_property": ["Our DFT code, r²SCAN single point, 2 runs (3 atoms): 3 s (196 k-points) and 5 s (700 k-points) on 4 vCPUs (AMD EPYC).", "Our DFT code, r²SCAN single point with band energies, 3 runs (3 atoms): from 4 s (320 k-points, bands at 4 k-points) to 6 s (196 k-points, bands at 119 k-points) on 4 vCPUs (AMD EPYC), summing to 15 s.", "Our DFT code, HSE06 single point with band energies (3 atoms, 288 k-points, bands at 4 k-points): 27 s on 16 vCPUs (AMD EPYC).", "Our DFT code, r²SCAN DFPT Γ-point phonons, permittivity and Born charges with their ground state (3 atoms, 288 k-points, further k-points of its own for the field's response): 22 s on 4 vCPUs (AMD EPYC).", "pydefect, finite-size charge corrections, 39 runs: 2 to 4 s each on 4 vCPUs (AMD EPYC), summing to 90 s.", "Its runs, timed or not, include those on the perfect crystal, and the semilocal search for the defect's structures."]}}